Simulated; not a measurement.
{"material": "Hf0.5Zr0.5O2 with Sc on 3.12% of the cation sites and Ta on 3.12% of the cation sites, stress-free", "wanted": "its permittivity, stiffness and piezoelectric constants", "series": ["Hf0.5Zr0.5O2 with 1 X on cation sites and 1 Ta on cation sites, in a cell of 32 formula units, stress-free: the element X changes", "Hf0.5Zr0.5O2 with 1 Sc on cation sites and 1 X on cation sites, in a cell of 32 formula units, stress-free: the element X changes", "Fluorite oxides with 1 Sc on cation sites and 1 Ta on cation sites, in a cell of 32 formula units, stress-free: the host changes", "Hf0.5Zr0.5O2 with n Sc on cation sites and n Ta on cation sites, in a cell of 32 formula units, stress-free: the number n changes"], "method": "Plane-wave PAW DFT in our DFT code, at 0 K, in a neutral periodic cell of 32 formula units, Hf15Zr15ScTaO64, with a smooth cutoff centred at 570 eV (510 in HSE06). Structures were searched with the learned potential PET-MAD, and relaxed on the forces of r²SCAN+rVV10. The cations are in one fixed quasi-random arrangement. The search for the tetragonal phase leans against forms in which Hf and Zr lose their eighth bond, so such a form can lie lower. The cell's edges are relaxed and its angles held, but for the monoclinic one. Values in r²SCAN, PBEsol, LDA and HSE06 are each relaxed again in that functional, on its own lattice. Gaps are between the last filled and the first empty level on four k-points that include Γ, after a search for lower electronic states. Optical permittivities and Born charges are by perturbation theory, on k-points that our DFT code refines. The ions' harmonic response, the stiffness and the Berry phases are by finite differences on the k-point (¼, ¼, ¼), and in HSE06 on those four points.", "definitions": "Permittivities are relative and at fixed strain, stiffnesses are at fixed field, and piezoelectric constants are the proper ones. All are those of one domain, with no part from moving walls, hopping defects or a change of phase. Axes 1, 2 and 3 are x, y and z, which lie along or near each cell's a, b and c. In the polar phase a is the long axis, and c points along the polarisation as counted from the fluorite structure. The tetragonal phase has a cell like the fluorite's, and its fourfold axis is that of its largest shift, which is usually a. d33f is along c, with the plane across it clamped. A mean is a third of the trace. The effective polar frequency is that at which one vibration with all the Born charges' strength would give the ions' part of the permittivity. The shifts are means along axis 3, for a field or a strain along it, and linearity is tested only there. Coordinations are Hoppe's effective ones.", "known_errors": ["Mean errors of r²SCAN+rVV10 against measurements at room temperature, with marks that were set beforehand: monoclinic and polar fluorites' static permittivity, 17% on 4 values (mark 25%); bulk yttria-stabilised zirconia's static permittivity, 21% on 4 values (mark 20%) and 44% on 1 change with doping, which misses; doped tetragonal and cubic films' static permittivity, 41% on 6 values (mark 25%), which misses; yttria-stabilised zirconia's optical permittivity, 9% on 1 value (mark 10%).", "For HfO2 and its alloys alone, the sizes were off by these amounts: static permittivity −31 to +145% (8 values).", "For ZrO2 and its alloys alone, the sizes were off by these amounts: static permittivity −11 to +27% (6 values); optical permittivity +9% (1 value).", "Laboratories differ by up to about half on these permittivities. Stiffnesses, piezoelectric constants, strained films and uncompensated vacancies weren't checked against measurements.", "Against denser k-meshes, in one or two doped cells, the semilocal permittivities, stiffnesses and e33 moved by 0.2% at most, and the shears' e by under 2%, but the one k-point splits tetragonal HfO2's two equal principal values by up to 6%.", "In 16 polar cells VASP, along our DFT code's patterns of shifts, differed on average by 2.9% in the ions' part of ε33, 3.7% in e33 and 0.6% in C33.", "In 3 doped hafnias, the standard deviation between two or three quasi-random arrangements was 0 to 2% in the monoclinic phase's mean static permittivity, 1 to 5% in the polar one's, 18 to 39% in the tetragonal one's and 7 to 43% in e33.", "In 5 doped zirconias, the standard deviation between two or three quasi-random arrangements was 0 to 1% in the monoclinic phase's mean static permittivity, 1 to 10% in the polar one's, 2 to 7% in the tetragonal one's and 3 to 32% in e33."], "doubts": ["Some of these results are doubtful; see the notes after them."], "phases": {"polar orthorhombic (Pca2₁)": {"mean_static_permittivity": {"r²SCAN+rVV10": 23.1, "r²SCAN": 23.9, "PBEsol": 24.5, "LDA": 22.9, "HSE06": 22.9}, "static_permittivity_11_22_33": {"r²SCAN+rVV10": [20.3, 25.0, 24.0], "r²SCAN": [20.8, 26.0, 24.9], "PBEsol": [21.5, 27.0, 24.9], "LDA": [20.3, 25.3, 23.2], "HSE06": [19.9, 24.8, 24.0]}, "mean_optical_permittivity": {"r²SCAN+rVV10": 4.92, "r²SCAN": 4.9, "PBEsol": 5.36, "LDA": 5.36, "HSE06": 4.57}, "e33_C_per_m2": {"r²SCAN+rVV10": -1.51, "r²SCAN": -1.38, "PBEsol": -1.43, "LDA": -1.6, "HSE06": -1.36}, "e31_C_per_m2": {"r²SCAN+rVV10": -1.7, "r²SCAN": -2.01, "PBEsol": -1.63, "LDA": -1.29, "HSE06": -2.05}, "e32_C_per_m2": {"r²SCAN+rVV10": -1.66, "r²SCAN": -1.68, "PBEsol": -1.59, "LDA": -1.52, "HSE06": -1.6}, "e15_C_per_m2": {"r²SCAN+rVV10": -0.26, "r²SCAN": -0.33, "PBEsol": -0.26, "LDA": -0.19, "HSE06": -0.34}, "e24_C_per_m2": {"r²SCAN+rVV10": 0.68, "r²SCAN": 0.67, "PBEsol": 0.72, "LDA": 0.74, "HSE06": 0.58}, "d33_pm_per_V": {"r²SCAN+rVV10": -2.3, "r²SCAN": -1.7, "PBEsol": -2.2, "LDA": -2.9, "HSE06": -1.6}, "d31_pm_per_V": {"r²SCAN+rVV10": -2.8, "r²SCAN": -4.2, "PBEsol": -2.8, "LDA": -1.3, "HSE06": -4.6}, "d32_pm_per_V": {"r²SCAN+rVV10": -2.3, "r²SCAN": -2.2, "PBEsol": -2.3, "LDA": -2.2, "HSE06": -1.9}, "d15_pm_per_V": {"r²SCAN+rVV10": -2.8, "r²SCAN": -3.8, "PBEsol": -3.0, "LDA": -1.9, "HSE06": -4.0}, "d24_pm_per_V": {"r²SCAN+rVV10": 7.3, "r²SCAN": 7.4, "PBEsol": 8.4, "LDA": 8.1, "HSE06": 6.2}, "d33f_pm_per_V": {"r²SCAN+rVV10": -3.88, "r²SCAN": -3.52, "PBEsol": -3.81, "LDA": -4.13, "HSE06": -3.37}, "C11_C22_C33_GPa": {"r²SCAN+rVV10": [389, 402, 389], "r²SCAN": [363, 400, 392], "PBEsol": [375, 386, 375], "LDA": [415, 405, 387], "HSE06": [359, 412, 403]}, "C23_C13_C12_GPa": {"r²SCAN+rVV10": [130, 113, 150], "r²SCAN": [129, 104, 138], "PBEsol": [128, 113, 147], "LDA": [136, 130, 168], "HSE06": [131, 100, 137]}, "C44_C55_C66_GPa": {"r²SCAN+rVV10": [93, 94, 134], "r²SCAN": [91, 87, 128], "PBEsol": [86, 88, 127], "LDA": [91, 97, 137], "HSE06": [94, 86, 128]}, "Hill_bulk_and_shear_moduli_GPa": {"r²SCAN+rVV10": [218, 115], "r²SCAN": [210, 112], "PBEsol": [212, 108], "LDA": [230, 115], "HSE06": [212, 113]}, "gap_eV": {"r²SCAN+rVV10": 4.2, "r²SCAN": 4.21, "PBEsol": 3.7, "LDA": 3.69, "HSE06": 5.38}, "lattice_constants_A": {"r²SCAN+rVV10": [5.245, 5.033, 5.058], "r²SCAN": [5.262, 5.044, 5.074], "PBEsol": [5.237, 5.028, 5.051], "LDA": [5.192, 4.99, 5.009], "HSE06": [5.252, 5.039, 5.067]}, "what_explains_them_in_r²SCAN+rVV10": {"volume_per_cation_site_A3": 33.38, "density_g_per_cm3": 8.232, "by_element": {"Sc": {"coordination": 6.7, "bond_A": 2.161, "bader_charge_e": 2.14, "mean_born_charge_e": 4.05, "shift_against_O_pm_per_MV_per_cm": 0.84, "shift_against_O_pm_per_percent_of_strain": -1.14}, "Hf": {"coordination": 6.8, "bond_A": 2.132, "bader_charge_e": 2.73, "mean_born_charge_e": 5.26, "shift_against_O_pm_per_MV_per_cm": 0.74, "shift_against_O_pm_per_percent_of_strain": -1.08}, "Zr": {"coordination": 6.8, "bond_A": 2.144, "bader_charge_e": 2.69, "mean_born_charge_e": 5.33, "shift_against_O_pm_per_MV_per_cm": 0.79, "shift_against_O_pm_per_percent_of_strain": -1.12}, "Ta": {"coordination": 6.6, "bond_A": 2.045, "bader_charge_e": 3.04, "mean_born_charge_e": 6.26, "shift_against_O_pm_per_MV_per_cm": 0.7, "shift_against_O_pm_per_percent_of_strain": -1.04}, "O": {"coordination": 3.4, "bond_A": 2.133, "bader_charge_e": -1.35, "mean_born_charge_e": -2.64}}, "largest_shear_stress_that_the_held_shape_leaves_GPa": 0.2, "anions'_mean_polar_shift_A": 0.287, "effective_polar_frequency_per_cm": 309, "ions'_part_of_the_permittivity_33": {"linear": 19.2, "between fields of ±1 MV/cm": 19.2}, "with_the_ions_clamped": {"e33_C_per_m2": 0.64, "C33_GPa": 440}, "ions'_part_of_e33_C_per_m2": {"linear": -2.15, "between strains of ±0.5%": -2.16}}}, "tetragonal (P4₂/nmc)": {"mean_static_permittivity": {"r²SCAN+rVV10": 98.4, "r²SCAN": 82.4, "PBEsol": 92.1, "LDA": 53.9, "HSE06": 74.4}, "static_permittivity's_principal_values": {"r²SCAN+rVV10": [17.9, 107.6, 169.8], "r²SCAN": [17.9, 97.2, 131.9], "PBEsol": [19.1, 114.4, 142.8], "LDA": [19.3, 68.9, 73.4], "HSE06": [18.2, 88.6, 116.5]}, "mean_optical_permittivity": {"r²SCAN+rVV10": 4.95, "r²SCAN": 4.92, "PBEsol": 5.4, "LDA": 5.43, "HSE06": 4.61}, "Hill_bulk_and_shear_moduli_GPa": {"r²SCAN+rVV10": [198, 67]}, "gap_eV": {"r²SCAN+rVV10": 4.44, "r²SCAN": 4.45, "PBEsol": 3.94, "LDA": 3.88, "HSE06": 5.63}, "lattice_constants_A": {"r²SCAN+rVV10": [5.188, 5.06, 5.059], "r²SCAN": [5.214, 5.071, 5.07], "PBEsol": [5.173, 5.053, 5.052], "LDA": [5.106, 5.013, 5.012], "HSE06": [5.195, 5.063, 5.062]}, "share_of_Hf_and_Zr_with_eight_bonds_of_those_that_vacancies_allow": {"r²SCAN+rVV10": 1.0, "r²SCAN": 1.0, "PBEsol": 1.0, "LDA": 1.0, "HSE06": 1.0}, "what_explains_them_in_r²SCAN+rVV10": {"volume_per_cation_site_A3": 33.2, "density_g_per_cm3": 8.277, "by_element": {"Sc": {"coordination": 6.5, "bond_A": 2.165, "bader_charge_e": 2.14, "mean_born_charge_e": 4.05, "shift_against_O_pm_per_MV_per_cm": 4.83}, "Hf": {"coordination": 6.6, "bond_A": 2.14, "bader_charge_e": 2.74, "mean_born_charge_e": 5.33, "shift_against_O_pm_per_MV_per_cm": 4.47}, "Zr": {"coordination": 6.7, "bond_A": 2.152, "bader_charge_e": 2.7, "mean_born_charge_e": 5.4, "shift_against_O_pm_per_MV_per_cm": 4.53}, "Ta": {"coordination": 4.6, "bond_A": 1.953, "bader_charge_e": 3.01, "mean_born_charge_e": 6.2, "shift_against_O_pm_per_MV_per_cm": 7.73}, "O": {"coordination": 3.3, "bond_A": 2.139, "bader_charge_e": -1.36, "mean_born_charge_e": -2.68}}, "anions'_mean_tetragonal_shift_along_a_b_c_A": [0.27, 0.02, 0.02], "effective_polar_frequency_per_cm": 137, "ions'_part_of_the_permittivity_33": {"linear": 119.2, "between fields of ±1 MV/cm": 112.6}}}, "monoclinic (P2₁/c)": {"mean_static_permittivity": {"r²SCAN+rVV10": 18.7, "r²SCAN": 19.0, "PBEsol": 19.6, "LDA": 18.7, "HSE06": 18.3}, "static_permittivity's_principal_values": {"r²SCAN+rVV10": [15.3, 19.6, 21.3], "r²SCAN": [15.7, 19.8, 21.6], "PBEsol": [16.0, 20.4, 22.4], "LDA": [15.2, 19.4, 21.4], "HSE06": [15.4, 18.8, 20.6]}, "mean_optical_permittivity": {"r²SCAN+rVV10": 4.76, "r²SCAN": 4.72, "PBEsol": 5.16, "LDA": 5.17, "HSE06": 4.41}, "Hill_bulk_and_shear_moduli_GPa": {"r²SCAN+rVV10": [180, 98]}, "gap_eV": {"r²SCAN+rVV10": 4.1, "r²SCAN": 4.07, "PBEsol": 3.56, "LDA": 3.56, "HSE06": 5.22}, "lattice_constants_A": {"r²SCAN+rVV10": [5.268, 5.103, 5.201], "r²SCAN": [5.306, 5.127, 5.196], "PBEsol": [5.277, 5.106, 5.187], "LDA": [5.221, 5.06, 5.154], "HSE06": [5.307, 5.132, 5.178]}, "what_explains_them_in_r²SCAN+rVV10": {"angles_deg": [90.0, 90.0, 99.2], "volume_per_cation_site_A3": 34.5, "density_g_per_cm3": 7.964, "by_element": {"Sc": {"coordination": 6.6, "bond_A": 2.153, "bader_charge_e": 2.13, "mean_born_charge_e": 3.99, "shift_against_O_pm_per_MV_per_cm": 0.58}, "Hf": {"coordination": 6.7, "bond_A": 2.127, "bader_charge_e": 2.72, "mean_born_charge_e": 5.19, "shift_against_O_pm_per_MV_per_cm": 0.52}, "Zr": {"coordination": 6.7, "bond_A": 2.138, "bader_charge_e": 2.68, "mean_born_charge_e": 5.26, "shift_against_O_pm_per_MV_per_cm": 0.53}, "Ta": {"coordination": 6.6, "bond_A": 2.043, "bader_charge_e": 3.04, "mean_born_charge_e": 6.23, "shift_against_O_pm_per_MV_per_cm": 0.56}, "O": {"coordination": 3.4, "bond_A": 2.131, "bader_charge_e": -1.35, "mean_born_charge_e": -2.61}}, "effective_polar_frequency_per_cm": 348, "ions'_part_of_the_permittivity_33": {"linear": 14.7, "between fields of ±1 MV/cm": 14.7}}}}, "changes": {"from": "Hf0.5Zr0.5O2, stress-free", "the polar phase's mean static permittivity": {"r²SCAN+rVV10": 0.2, "r²SCAN": 0.3, "PBEsol": 0.3, "LDA": 0.2, "HSE06": 0.2, "methods_agree_on_the_sign": "too close to tell"}, "the polar phase's e33, in C/m²": {"r²SCAN+rVV10": 0.01, "r²SCAN": -0.01, "PBEsol": 0.01, "LDA": 0.01, "HSE06": -0.01, "methods_agree_on_the_sign": "too close to tell"}, "the polar phase's d33 with its plane clamped, in pm/V": {"r²SCAN+rVV10": 0.0, "r²SCAN": -0.04, "PBEsol": 0.01, "LDA": 0.03, "HSE06": -0.05, "methods_agree_on_the_sign": "too close to tell"}, "the tetragonal phase's mean static permittivity": {"r²SCAN+rVV10": 38.2, "r²SCAN": 5.1, "PBEsol": 28.7, "LDA": 7.7, "HSE06": 11.5, "methods_agree_on_the_sign": "yes"}, "the monoclinic phase's mean static permittivity": {"r²SCAN+rVV10": 0.2, "r²SCAN": 0.2, "PBEsol": 0.2, "LDA": 0.2, "HSE06": 0.2, "methods_agree_on_the_sign": "too close to tell"}}, "r²SCAN+rVV10_structure_of_the_polar_phase": {"cell_A": [[10.49, 0.0, 0.0], [0.0, 10.066, 0.0], [0.0, 0.0, 10.116]], "fractional_positions": {"Sc": "0.9841 0.9918 0.9992", "Hf": "0.9831 0.9905 0.5009; 0.0154 0.7617 0.2499; 0.9847 0.4912 0.4989; 0.0165 0.2563 0.7483; 0.7334 0.7588 0.5005; 0.7346 0.2587 0.4993; 0.5146 0.7580 0.7478; 0.5159 0.7592 0.2499; 0.4834 0.4919 0.0001; 0.4830 0.4933 0.4988; 0.5164 0.2594 0.7510; 0.2654 0.9896 0.2491; 0.2328 0.7608 0.0008; 0.2327 0.7589 0.4993; 0.2323 0.2566 0.0001", "Zr": "0.0161 0.7608 0.7515; 0.9858 0.4917 0.0000; 0.0168 0.2552 0.2471; 0.7676 0.9913 0.7519; 0.7674 0.9914 0.2503; 0.7372 0.7605 0.0036; 0.7655 0.4920 0.2500; 0.7347 0.2561 0.0017; 0.4847 0.9905 0.9996; 0.4844 0.9921 0.5008; 0.5143 0.2591 0.2506; 0.2647 0.9904 0.7520; 0.2660 0.4908 0.7501; 0.2647 0.4928 0.2492; 0.2345 0.2579 0.4993", "Ta": "0.7671 0.4906 0.7502", "O": "0.8670 0.8518 0.8736; 0.8824 0.8546 0.6240; 0.8675 0.8545 0.3768; 0.8811 0.8521 0.1270; 0.9296 0.5844 0.8117; 0.8129 0.5868 0.5758; 0.9335 0.5914 0.3215; 0.8163 0.5883 0.0670; 0.8606 0.3599 0.8695; 0.8825 0.3575 0.6263; 0.8656 0.3561 0.3756; 0.8842 0.3558 0.1227; 0.9322 0.0918 0.8167; 0.8155 0.0897 0.5675; 0.9351 0.0886 0.3220; 0.8159 0.0901 0.0717; 0.6172 0.8874 0.8741; 0.6334 0.8936 0.6250; 0.6167 0.8928 0.3757; 0.6320 0.8951 0.1256; 0.6870 0.6501 0.8113; 0.5653 0.6614 0.5671; 0.6843 0.6611 0.3199; 0.5675 0.6595 0.0694; 0.6200 0.4003 0.8715; 0.6395 0.3985 0.6286; 0.6159 0.3951 0.3776; 0.6322 0.3947 0.1244; 0.6814 0.1601 0.8200; 0.5657 0.1644 0.5693; 0.6843 0.1616 0.3202; 0.5651 0.1612 0.0678; 0.3674 0.8526 0.8745; 0.3827 0.8532 0.6249; 0.3661 0.8545 0.3745; 0.3836 0.8542 0.1249; 0.4352 0.5897 0.8187; 0.3158 0.5900 0.5678; 0.4349 0.5901 0.3190; 0.3173 0.5905 0.0670; 0.3687 0.3540 0.8748; 0.3869 0.3565 0.6243; 0.3662 0.3571 0.3747; 0.3826 0.3553 0.1235; 0.4352 0.0886 0.8165; 0.3154 0.0881 0.5678; 0.4345 0.0881 0.3179; 0.3162 0.0880 0.0679; 0.1188 0.8940 0.8758; 0.1320 0.8939 0.6247; 0.1165 0.8960 0.3761; 0.1355 0.8910 0.1280; 0.1812 0.6574 0.8218; 0.0656 0.6599 0.5678; 0.1835 0.6618 0.3193; 0.0654 0.6602 0.0697; 0.1148 0.3917 0.8739; 0.1331 0.3947 0.6235; 0.1151 0.3946 0.3740; 0.1344 0.3955 0.1231; 0.1853 0.1623 0.8169; 0.0650 0.1602 0.5694; 0.1858 0.1599 0.3181; 0.0684 0.1610 0.0687"}}, "notes_on_the_results": {"doubts": ["The methods disagree widely on the tetragonal phase's mean static permittivity: from 53.9 to 98.4."]}, "run_times": ["one phase's search with PET-MAD, and its r²SCAN+rVV10 relaxations in our DFT code, 3 runs (96 atoms): 191 to 854 s each on 4 vCPUs (AMD EPYC, Intel Xeon).", "one phase's search with PET-MAD, and its r²SCAN+rVV10 relaxations in our DFT code, 3 runs (96 atoms): 201 to 601 s each on 8 vCPUs (AMD EPYC).", "r²SCAN+rVV10 relaxations and responses to fields and strains, for 3 phases, in our DFT code (96 atoms): 2,750 s on 16 vCPUs (AMD EPYC).", "the phases relaxed again in r²SCAN, in our DFT code, with steps from PET-MAD (96 atoms): 209 s on 4 vCPUs (AMD EPYC).", "r²SCAN relaxations and responses to fields and strains, for 3 phases, in our DFT code (96 atoms): 1,740 s on 16 vCPUs (AMD EPYC).", "the phases relaxed again in PBEsol, in our DFT code, with steps from PET-MAD (96 atoms): 156 s on 4 vCPUs (AMD EPYC).", "PBEsol relaxations and responses to fields and strains, for 3 phases, in our DFT code (96 atoms): 1,411 s on 16 vCPUs (AMD EPYC).", "the phases relaxed again in LDA, in our DFT code, with steps from PET-MAD (96 atoms): 242 s on 4 vCPUs (AMD EPYC).", "LDA relaxations and responses to fields and strains, for 3 phases, in our DFT code (96 atoms): 928 s on 16 vCPUs (AMD EPYC).", "HSE06 relaxations and responses to fields and strains, for 3 phases, in our DFT code (96 atoms): 436 s on one H200."]}